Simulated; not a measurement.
{"formula": "CsK2Ag3Bi2", "space_group": "R-3m", "property": "refractive index and optical absorption", "method": {"name": "r²SCAN+rVV10 by independent particles, moved to HSE06's gap, without excitons, local fields, phonons or spin–orbit coupling", "program": "dft", "known_error": "In our tests on 54 crystals with direct gaps over 1.2 eV, it missed the refractive index measured below the gap by 3% on average, while Abbe numbers were about a quarter too high, and absorption near the edge was often only half the measured."}, "notes": ["If p, d or f levels of Bi form a band edge, spin–orbit coupling mixes them, which can shrink the spread between polarisations.", "The onsets share the error of HSE06's gap. In our tests on 56 compounds of Tl, Pb or Bi, HSE06 without spin–orbit coupling missed the measured gap by 0.5 eV on average, and was usually too wide.", "Coordinates of k are in the reciprocal axes of the conventional cell.", "The remaining notes are on the crystal's structure and ground state.", "The gap in r²SCAN+rVV10 is typically 20 to 30% too narrow, by our tests.", "With spin–orbit coupling a gap in r²SCAN+rVV10 is usually too narrow, so it needn't be nearer the real one than the gap without."], "caution": "Some of these results are doubtful; see the notes after them.", "structure": {"cell": {"a": 6.249, "c": 23.286}, "sites": [["Cs", "3a", 0, 0, 0], ["K", "6c", 0, 0, 0.4166], ["Ag", "9d", 0.5, 0, 0.5], ["Bi", "6c", 0, 0, 0.2581]], "relaxed_in": "r²SCAN+rVV10", "starting_structure": "a calculated one from the Open Quantum Materials Database"}, "values": {"refractive_index_at_long_wavelengths": 3.06, "electronic_permittivity": 9.36, "refractive_index_at_589_nm": 4.29, "refractive_index_at_589_nm_by_polarisation": {"across c": 3.94, "along c": 4.91}, "birefringence_at_long_wavelengths": 0.203, "birefringence_at_589_nm": 0.964, "abbe_number": null, "onset_of_direct_absorption_at_1_per_μm_eV": 1.51, "onset_above_band_gap_eV": 0.09, "onset_of_direct_absorption_at_10_per_μm_eV": 2.0, "direct_absorption_at_589_nm_per_μm": 21, "efficiency_of_an_ideal_solar_cell_0.5_μm_thick_by_direct_absorption_percent": 29.2}, "ground_state": {"method": "r²SCAN+rVV10", "program": "dft", "energy_above_hull_meV_per_atom": 0, "magnetic_order": "none"}, "notes_on_the_results": {"notes": ["Every transition is moved up by 0.28 eV, which makes the least direct gap 1.48 eV, as in HSE06. The band gap in HSE06 is 1.42 eV, and without phonons nothing is absorbed between the two.", "The transition across r²SCAN+rVV10's least direct gap, at the zone-boundary point k = (0, 0, 1.5), is allowed: its Kane energy 2|p|²/m is 3.93 eV, as a mean over polarisations (5.9 across c and 0.00 along c). That is summed over the 2 transitions within about 0.03 eV of the lowest.", "Some polarisation reaches 1 per μm at 1.49 eV, and at 1.76 eV all of them do, a spread of 0.27 eV. By axis, it is first reached at 1.49 eV across c and 1.76 eV along c.", "Up to 8 eV, the mean ε₂, smoothed by 0.1 eV, has peaks of 19 at 2.9 eV and 3.7 at 6.5 eV.", "Light of 589 nm lies above the direct gap, so the index there is the real part of a complex one, which we haven't tested and which can change fast with the wavelength. The mean index rises by 0.1234 from 656 to 486 nm, for an Abbe number of 26.6, which doesn't count, since the crystal absorbs at or near those wavelengths.", "Sunlight (AM1.5G) offers 32.0 mA/cm² above the band gap of 1.42 eV, of which a film 500 nm thick on a mirror, with no reflection at its front, absorbs 28.3 by direct transitions. With only the radiative loss of a perfect absorber with that gap, a film's efficiency would be 29.2%.", "Spin–orbit coupling, which is left out, narrows the least direct gap by 0.39 eV, and may move the onsets by as much. A solar cell's efficiency could be far from this one."]}, "run_times": {"this_property": ["HSE06 single point with band energies (8 atoms, 108 k-points, bands at 5 k-points): 70 s on 16 vCPUs (Intel Xeon).", "r²SCAN+rVV10 single point with independent-particle optics (8 atoms, 108 k-points, 103 bands, k·p interpolation between the k-points): 67 s on 4 vCPUs (Intel Xeon).", "r²SCAN+rVV10 single point with independent-particle optics (8 atoms, 108 k-points, 1 k-point for the optics, 14 empty bands): 35 s on 4 vCPUs (Intel Xeon).", "Together these used 25 vCPU-minutes."]}}